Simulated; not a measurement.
{"formula": "Sr2MgZn6", "space_group": "P-3m1", "property": "orbital make-up of the electronic states", "method": {"name": "r²SCAN, with Löwdin's projections of the states", "program": "our DFT code", "known_error": "In our tests on 61 crystals, our DFT code and VASP agreed within 0.05 eV on a centre and 1 point on a share nine times in ten, but another choice of orbitals often changes a share by 10 to 60% of itself, and typically moves a centre by 0.1 eV, or by 0.3 for an early metal's d and 0.7 for a metal's p."}, "notes": ["Our DFT code projects the states on free atoms' orbitals, made orthogonal by Löwdin's method, and our own script averages over energy, so counts and shares are approximate.", "A shell's centre is the mean energy of the middle 80% of its filled states, over all its element's atoms, and its marks are the means around their 10% and 90% points. Its count includes its share of the bonds, so a formally empty shell has one too.", "In our tests against measurement (in arXiv:1505.05245 and arXiv:2007.11150), r²SCAN put the d states of Zn and Cd 1.6 to 3.2 eV too high.", "Energies are from the Fermi level, and states are counted down to −17 eV. A shell may have gaps between its marks, so its centre is a mean and needn't be a level. Weight in a distant band can pull a mark far out, and the centre too.", "Densities of states are of both spins, and are converged to about 5%, except beside narrow peaks and in dips. Those at the Fermi level are averaged over about 0.1 eV, so beside a steep edge they take in its tail.", "The empty d shell of Sr is projected on for the shares, and not for the counts.", "The d shell of Sr is wide enough to take in part of the neighbours' states, so its weight at the Fermi level can be too high."], "caution": "Some of these results are doubtful; see the notes after them.", "structure": {"cell": {"a": 6.015, "c": 6.164}, "sites": [["Sr", "2d", "1/3", "2/3", 0.1469], ["Mg", "1a", 0, 0, 0], ["Zn", "6i", 0.1816, 0.8184, 0.6442]], "relaxed_in": "r²SCAN", "starting_structure": "a calculated one from the Alexandria database"}, "values": {"filled_shells": {"Zn 3d": {"electrons_per_atom": 10.0, "centre_eV": -7.4, "lower_mark_eV": -7.8, "upper_mark_eV": -7.0}}, "states_at_the_fermi_level_per_eV_per_atom": 0.49, "mean_states_per_eV_per_atom_in_ranges_from_the_fermi_level": {"−1.5 to 0 eV": 0.42, "−0.3 to 0 eV": 0.49, "0 to 0.3 eV": 0.47, "0 to 1.5 eV": 0.47}, "shares_at_the_fermi_level_percent": {"Sr 4d": 38, "Zn 3d": 1, "the rest": 62}, "states_at_the_fermi_level_per_eV_per_atom_of_its_element": {"Sr 4d": 0.83, "Zn 3d": 0.006}}, "ground_state": {"method": "r²SCAN", "program": "our DFT code", "energy_above_hull_meV_per_atom": 74, "magnetic_order": "none"}, "notes_on_the_results": {"notes": ["Within 1.5 eV of the Fermi level the density of states, per eV and atom and averaged over about 0.1 eV, is highest (0.55) at +0.80 eV. It stays above half of that from −2.12 to +1.48 eV, which reaches beyond those 1.5 eV. Within 1.5 eV of the Fermi level it is lowest (0.27) at the upper end of that range.", "The rest of the states lies in shells that aren't named, such as most elements' outer s, or in no orbital, as between the atoms. At the Fermi level it is so large that the named shells are a poor description. Most metals' empty p shells aren't projected on, so their neighbours' counts and shares take in part of that weight."]}, "run_times": {"this_property": ["Our DFT code, r²SCAN single point with density of states, 2 runs (9 atoms, 294 k-points, 1,859-point k-mesh for the density of states): 16 s each on 16 vCPUs (AMD EPYC).", "Of these, the runs added for the analysis of the shells (methods run: r²SCAN) used 4.3 vCPU-minutes.", "Of these, the runs added for the analysis of the Fermi level (methods run: r²SCAN) used 4.3 vCPU-minutes.", "A calculation may also rest on runs that weren't added for it."]}}